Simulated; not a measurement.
{"formula": "Rb2SnBr5Cl", "space_group": "I4mm", "property": "spin–orbit splittings at the band edges", "method": {"name": "r²SCAN with spin–orbit coupling", "program": "dft", "known_error": "In our tests on 11 semiconductors with no atom heavier than tellurium, r²SCAN's split-off energies were typically 5% under the measured ones (in Carrier and Wei, arXiv:cond-mat/0403409), while its gaps are usually too narrow, and its spin splittings have had only one test against measurement (Sakano et al., arXiv:1205.3005)."}, "notes": ["The bands, and so the gap, were made self-consistent with spin–orbit coupling, with no atom moved.", "The remaining notes are on the crystal's structure and ground state.", "The gap of a halide in r²SCAN+rVV10 is typically 25 to 35% too narrow, by our tests."], "values": {"r²SCAN_gap_without_the_coupling_eV": 1.69, "r²SCAN_gap_with_the_coupling_eV": 1.62, "valence_top_at": "Γ", "conduction_bottom_at": "Γ", "valence_split_off_energy_eV": 0.29, "valence_spin_splitting_meV": 0, "valence_spin_splitting_coefficient_α_eV_Å": "under 0.05", "conduction_spin_splitting_meV": 0, "conduction_spin_splitting_coefficient_α_eV_Å": 0.05}, "structure": {"cell": {"a": 7.458, "c": 10.429}, "sites": [["Rb", "4b", 0, 0.5, 0], ["Sn", "2a", 0, 0, 0.2489], ["Br", "2a", 0, 0, 0.4992], ["Br", "8c", 0.2476, 0.2476, 0.2498], ["Cl", "2a", 0, 0, 0.0133]], "relaxed_in": "r²SCAN+rVV10", "starting_structure": "a calculated one from the Alexandria database"}, "ground_state": {"method": "r²SCAN+rVV10", "program": "dft", "energy_above_hull_meV_per_atom": 3, "magnetic_order": "none"}, "notes_on_the_results": {"notes": ["Without the coupling, the valence edge at Γ has three levels within 83 meV. With it, the second pair of levels there lies 61 meV lower than the first, and the third 323 meV lower. That fits one threefold level which the crystal field has split, with a split-off energy of 285 meV, though the levels' orbitals weren't examined.", "Without the coupling, the conduction edge isn't a threefold level that lies clear of the other bands, so it gets no split-off energy.", "Spins at the valence edge: the band's two branches lie within 1 meV of each other. Near Γ they have no splitting that is linear in k, or one with a coefficient under 0.05 eV Å. The fit gives about 0.043, which is too small to be resolved here.", "Spins at the conduction edge: the band's two branches lie within 1 meV of each other. Near Γ they part by 2αk, with a linear coefficient α of 0.05 eV Å across [0 0 1] and next to nothing along it. The spins circle round the point at right angles to k, in Rashba's pattern. Their component along any one axis makes up at most 50% of their squared length, with each direction of k weighted by its splitting squared. Rashba's pattern makes up 100% of the spins' squared length, with the same weights."]}, "run_times": {"this_property": ["r²SCAN single point, 2 runs (9 atoms): 6 s (3×3×3 k-mesh) and 9 s (5×5×5 k-mesh) on 4 vCPUs.", "r²SCAN single point with band energies, 2 runs (9 atoms, 3×3×3 k-mesh): 5 s (bands at 3 k-points) and 10 s (bands at 37 k-points) on 4 vCPUs (Intel Xeon).", "r²SCAN+SOC single point with band energies (9 atoms, 3×3×3 k-mesh, with a search for the band edges over many further k-points): 17 s on 16 vCPUs (AMD EPYC).", "Together these used 6.5 vCPU-minutes."]}}